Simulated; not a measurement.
{"series": "Core levels of the products of the adsorption of compounds of W on bare CoSi₂(111), ending in a Si–Co–Si trilayer", "what_changes": "the ligands", "about": "These values are gathered from the members' own records, and the series may have further members that aren't given here. A pair of members is compared in the methods that have both. The methods disagree on it if two put it in opposite orders, each by more than any stated margin, and it's otherwise too close to tell if one is within that margin. Signs are counted likewise. A percentage is null where the mean size is within the margin. Agreement between methods doesn't show that they're right.", "quantities": [{"quantity": "W 4f7/2 binding energy from the Fermi level, in eV", "methods_and_checks": ["Plane-wave PAW DFT in VASP 6.6.1, as the difference of total energies with and without a core hole, corrected on a surface for the hole's periodic images. Each functional takes the same structure, which r²SCAN+rVV10 in our DFT code relaxed, mostly from a learned potential's proposal. Each element's binding energies are tied to one measured line, so the functionals' agreement on their size shows little, and it's their changes between members that test them. The runs have a frozen core, and on our test molecules r²SCAN's 2p shifts of Al, Si, P and S were on average 6 to 7% larger than all-electron PySCF's, by up to 0.6 eV, and some metals' were off by as large a share or more. A small shift whose initial- and final-state parts nearly cancel can be off by a larger one. A member with unlike atoms of an element gives the sort that its note names. Unless the quantity names an element, that atom can be of another element from one member to the next, as the one that binds comes first. Outside metals each face has its own zero, its vacuum level, so a change of binding energy between faces includes that of their potentials, and spectra wouldn't show it as it stands. Members can differ in their site and coverage, and their own records have the known errors."], "members": [{"member": "WOCl4", "note": "4f7/2 of W in Cl2OW, bonded to O and 2 Cl, and to 3 Si and 3 Co of the surface; its sort is unchecked against measurements", "r²SCAN": 31.94, "RPBE": 31.88, "PBEsol": 31.87}, {"member": "WCl5", "note": "4f7/2 of W in Cl2W, bonded to 2 Cl, and to 4 Si and 3 Co of the surface; its sort is unchecked against measurements", "r²SCAN": 31.44, "RPBE": 31.39, "PBEsol": 31.38}, {"member": "WF6", "note": "4f7/2 of W in F5W, bonded to 5 F, and to Co of the surface; its sort is unchecked against measurements", "r²SCAN": 33.77, "RPBE": 33.65, "PBEsol": 33.64}, {"member": "WCl6", "note": "4f7/2 of W in Cl5W, bonded to 5 Cl, and to Co and Si of the surface; its sort is unchecked against measurements", "r²SCAN": 32.44, "RPBE": 32.39, "PBEsol": 32.37}, {"member": "W(CO)6", "note": "4f7/2 of W in C5O5W, bonded to 5 C, and to 2 Si and Co of the surface; its sort is unchecked against measurements", "r²SCAN": 31.38, "RPBE": 31.41, "PBEsol": 31.38}], "agreement": {"margin": 0.1, "all methods": {"on_each_member's_sign": {"agree": 5, "disagree": 0}, "on_each_pair's_order": {"agree": 9, "disagree": 0, "too_close_to_tell": 1}}, "RPBE against r²SCAN": {"on_each_member's_sign": {"agree": 5, "disagree": 0}, "on_each_pair's_order": {"agree": 9, "disagree": 0, "too_close_to_tell": 1}, "mean_difference": -0.05, "mean_absolute_difference_as_percent_of_the_mean_size": 0.2, "mean_absolute_difference_in_changes_between_members_as_percent_of_their_mean_size": 5.4}, "PBEsol against r²SCAN": {"on_each_member's_sign": {"agree": 5, "disagree": 0}, "on_each_pair's_order": {"agree": 9, "disagree": 0, "too_close_to_tell": 1}, "mean_difference": -0.066, "mean_absolute_difference_as_percent_of_the_mean_size": 0.2, "mean_absolute_difference_in_changes_between_members_as_percent_of_their_mean_size": 4.7}}}, {"quantity": "shift of the named atom's line from the free molecule's, in eV", "methods_and_checks": ["Plane-wave PAW DFT in VASP 6.6.1, as the difference of total energies with and without a core hole, corrected on a surface for the hole's periodic images. Each functional takes the same structure, which r²SCAN+rVV10 in our DFT code relaxed, mostly from a learned potential's proposal. Each element's binding energies are tied to one measured line, so the functionals' agreement on their size shows little, and it's their changes between members that test them. The runs have a frozen core, and on our test molecules r²SCAN's 2p shifts of Al, Si, P and S were on average 6 to 7% larger than all-electron PySCF's, by up to 0.6 eV, and some metals' were off by as large a share or more. A small shift whose initial- and final-state parts nearly cancel can be off by a larger one. A member with unlike atoms of an element gives the sort that its note names. Unless the quantity names an element, that atom can be of another element from one member to the next, as the one that binds comes first. Outside metals each face has its own zero, its vacuum level, so a change of binding energy between faces includes that of their potentials, and spectra wouldn't show it as it stands. Members can differ in their site and coverage, and their own records have the known errors."], "members": [{"member": "WOCl4", "note": "4f7/2 of W in Cl2OW, bonded to O and 2 Cl, and to 3 Si and 3 Co of the surface; counted from free WOCl4's W bonded to O and 4 Cl; its sort is unchecked against measurements", "r²SCAN": -5.66, "RPBE": -5.48, "PBEsol": -5.35}, {"member": "WF6", "note": "4f7/2 of W in F5W, bonded to 5 F, and to Co of the surface; counted from free WF6's W bonded to 6 F; its sort is unchecked against measurements", "r²SCAN": -6.81, "RPBE": -6.47, "PBEsol": -6.34}, {"member": "WCl6", "note": "4f7/2 of W in Cl5W, bonded to 5 Cl, and to Co and Si of the surface; counted from free WCl6's W bonded to 6 Cl; its sort is unchecked against measurements", "r²SCAN": -5.44, "RPBE": -5.2, "PBEsol": -5.05}], "agreement": {"margin": 0.1, "all methods": {"on_each_member's_sign": {"agree": 3, "disagree": 0}, "on_each_pair's_order": {"agree": 3, "disagree": 0}}, "RPBE against r²SCAN": {"on_each_member's_sign": {"agree": 3, "disagree": 0}, "on_each_pair's_order": {"agree": 3, "disagree": 0}, "mean_difference": 0.253, "mean_absolute_difference_as_percent_of_the_mean_size": 4.2, "mean_absolute_difference_in_changes_between_members_as_percent_of_their_mean_size": 11.7}, "PBEsol against r²SCAN": {"on_each_member's_sign": {"agree": 3, "disagree": 0}, "on_each_pair's_order": {"agree": 3, "disagree": 0}, "mean_difference": 0.39, "mean_absolute_difference_as_percent_of_the_mean_size": 6.5, "mean_absolute_difference_in_changes_between_members_as_percent_of_their_mean_size": 11.7}}}, {"quantity": "Cl 2p3/2 binding energy from the Fermi level, in eV", "methods_and_checks": ["Plane-wave PAW DFT in VASP 6.6.1, as the difference of total energies with and without a core hole, corrected on a surface for the hole's periodic images. Each functional takes the same structure, which r²SCAN+rVV10 in our DFT code relaxed, mostly from a learned potential's proposal. Each element's binding energies are tied to one measured line, so the functionals' agreement on their size shows little, and it's their changes between members that test them. The runs have a frozen core, and on our test molecules r²SCAN's 2p shifts of Al, Si, P and S were on average 6 to 7% larger than all-electron PySCF's, by up to 0.6 eV, and some metals' were off by as large a share or more. A small shift whose initial- and final-state parts nearly cancel can be off by a larger one. A member with unlike atoms of an element gives the sort that its note names. Unless the quantity names an element, that atom can be of another element from one member to the next, as the one that binds comes first. Outside metals each face has its own zero, its vacuum level, so a change of binding energy between faces includes that of their potentials, and spectra wouldn't show it as it stands. Members can differ in their site and coverage, and their own records have the known errors."], "members": [{"member": "WOCl4", "note": "2p3/2 of Cl, bonded to Si and Co of the surface; its sort is unchecked against measurements", "r²SCAN": 198.69, "RPBE": 198.73, "PBEsol": 198.78}, {"member": "WCl5", "note": "2p3/2 of Cl, bonded to Si and Co of the surface; its sort is unchecked against measurements", "r²SCAN": 198.62, "RPBE": 198.65, "PBEsol": 198.71}, {"member": "WCl6", "note": "2p3/2 of Cl, bonded to Si of the surface; its sort is unchecked against measurements", "r²SCAN": 198.28, "RPBE": 198.31, "PBEsol": 198.34}], "agreement": {"margin": 0.1, "all methods": {"on_each_member's_sign": {"agree": 3, "disagree": 0}, "on_each_pair's_order": {"agree": 2, "disagree": 0, "too_close_to_tell": 1}}, "RPBE against r²SCAN": {"on_each_member's_sign": {"agree": 3, "disagree": 0}, "on_each_pair's_order": {"agree": 2, "disagree": 0, "too_close_to_tell": 1}, "mean_difference": 0.0333, "mean_absolute_difference_as_percent_of_the_mean_size": 0.0, "mean_absolute_difference_in_changes_between_members_as_percent_of_their_mean_size": 2.4}, "PBEsol against r²SCAN": {"on_each_member's_sign": {"agree": 3, "disagree": 0}, "on_each_pair's_order": {"agree": 2, "disagree": 0, "too_close_to_tell": 1}, "mean_difference": 0.08, "mean_absolute_difference_as_percent_of_the_mean_size": 0.0, "mean_absolute_difference_in_changes_between_members_as_percent_of_their_mean_size": 7.3}}}, {"quantity": "O 1s binding energy from the Fermi level, in eV", "methods_and_checks": ["Plane-wave PAW DFT in VASP 6.6.1, as the difference of total energies with and without a core hole, corrected on a surface for the hole's periodic images. Each functional takes the same structure, which r²SCAN+rVV10 in our DFT code relaxed, mostly from a learned potential's proposal. Each element's binding energies are tied to one measured line, so the functionals' agreement on their size shows little, and it's their changes between members that test them. The runs have a frozen core, and on our test molecules r²SCAN's 2p shifts of Al, Si, P and S were on average 6 to 7% larger than all-electron PySCF's, by up to 0.6 eV, and some metals' were off by as large a share or more. A small shift whose initial- and final-state parts nearly cancel can be off by a larger one. A member with unlike atoms of an element gives the sort that its note names. Unless the quantity names an element, that atom can be of another element from one member to the next, as the one that binds comes first. Outside metals each face has its own zero, its vacuum level, so a change of binding energy between faces includes that of their potentials, and spectra wouldn't show it as it stands. Members can differ in their site and coverage, and their own records have the known errors."], "members": [{"member": "WOCl4", "note": "1s of O in Cl2OW, bonded to W, and to Si and Co of the surface; its sort is unchecked against measurements", "r²SCAN": 530.78, "RPBE": 530.8, "PBEsol": 531.01}, {"member": "W(CO)6", "note": "1s of O in CO, bonded to C; its sort is unchecked against measurements", "r²SCAN": 531.94, "RPBE": 531.9, "PBEsol": 532.02}], "agreement": {"margin": 0.1, "all methods": {"on_each_member's_sign": {"agree": 2, "disagree": 0}, "on_each_pair's_order": {"agree": 1, "disagree": 0}}, "RPBE against r²SCAN": {"on_each_member's_sign": {"agree": 2, "disagree": 0}, "on_each_pair's_order": {"agree": 1, "disagree": 0}, "mean_difference": -0.01, "mean_absolute_difference_as_percent_of_the_mean_size": 0.0, "mean_absolute_difference_in_changes_between_members_as_percent_of_their_mean_size": 5.2}, "PBEsol against r²SCAN": {"on_each_member's_sign": {"agree": 2, "disagree": 0}, "on_each_pair's_order": {"agree": 1, "disagree": 0}, "mean_difference": 0.155, "mean_absolute_difference_as_percent_of_the_mean_size": 0.0, "mean_absolute_difference_in_changes_between_members_as_percent_of_their_mean_size": 12.9}}}, {"quantity": "shift from the substrate's own line, of a surface atom that the species has changed, in eV", "methods_and_checks": ["Plane-wave PAW DFT in VASP 6.6.1, as the difference of total energies with and without a core hole, corrected on a surface for the hole's periodic images. Each functional takes the same structure, which r²SCAN+rVV10 in our DFT code relaxed, mostly from a learned potential's proposal. Each element's binding energies are tied to one measured line, so the functionals' agreement on their size shows little, and it's their changes between members that test them. The runs have a frozen core, and on our test molecules r²SCAN's 2p shifts of Al, Si, P and S were on average 6 to 7% larger than all-electron PySCF's, by up to 0.6 eV, and some metals' were off by as large a share or more. A small shift whose initial- and final-state parts nearly cancel can be off by a larger one. A member with unlike atoms of an element gives the sort that its note names. Unless the quantity names an element, that atom can be of another element from one member to the next, as the one that binds comes first. Outside metals each face has its own zero, its vacuum level, so a change of binding energy between faces includes that of their potentials, and spectra wouldn't show it as it stands. Members can differ in their site and coverage, and their own records have the known errors."], "members": [{"member": "WOCl4", "note": "2p3/2 of surface Si bonded to Co, and to O and 2 Cl of the species; its sort is unchecked against measurements", "r²SCAN": 1.61, "RPBE": 1.48, "PBEsol": 1.44}, {"member": "WCl5", "note": "2p3/2 of surface Si bonded to 3 Co and 2 Si, and to Cl and W of the species; its sort is unchecked against measurements", "r²SCAN": 0.25, "RPBE": 0.19, "PBEsol": 0.19}, {"member": "WF6", "note": "2p3/2 of surface Co bonded to 7 Si, and to W of the species; its sort is unchecked against measurements", "r²SCAN": 0.76, "RPBE": 0.69, "PBEsol": 0.68}, {"member": "WCl6", "note": "2p3/2 of surface Co bonded to 7 Si, and to W of the species; its sort is unchecked against measurements", "r²SCAN": 0.34, "RPBE": 0.28, "PBEsol": 0.28}, {"member": "W(CO)6", "note": "2p3/2 of surface Co bonded to 7 Si, and to C of the species; its sort is unchecked against measurements", "r²SCAN": 0.54, "RPBE": 0.5, "PBEsol": 0.5}], "agreement": {"margin": 0.1, "all methods": {"on_each_member's_sign": {"agree": 5, "disagree": 0}, "on_each_pair's_order": {"agree": 9, "disagree": 0, "too_close_to_tell": 1}}, "RPBE against r²SCAN": {"on_each_member's_sign": {"agree": 5, "disagree": 0}, "on_each_pair's_order": {"agree": 9, "disagree": 0, "too_close_to_tell": 1}, "mean_difference": -0.072, "mean_absolute_difference_as_percent_of_the_mean_size": 10.3, "mean_absolute_difference_in_changes_between_members_as_percent_of_their_mean_size": 6.1}, "PBEsol against r²SCAN": {"on_each_member's_sign": {"agree": 5, "disagree": 0}, "on_each_pair's_order": {"agree": 9, "disagree": 0, "too_close_to_tell": 1}, "mean_difference": -0.082, "mean_absolute_difference_as_percent_of_the_mean_size": 11.7, "mean_absolute_difference_in_changes_between_members_as_percent_of_their_mean_size": 8.9}}}]}